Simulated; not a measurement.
{"formula": "FeP3O9", "space_group": "P2_12_12_1", "property": "band gap", "method": {"name": "HSE06, without phonons or spin–orbit coupling", "program": "dft", "known_error": "In our tests on 44 magnetic insulators of 3d metals, HSE06 missed the measured gap, mostly an edge of absorption, by 0.7 eV on average, and was usually too wide."}, "notes": ["Excitations within a partly filled d shell can absorb light far below this gap.", "Coordinates of k are in the reciprocal axes of the conventional cell.", "The remaining notes are on the crystal's structure and ground state.", "r²SCAN+U can choose the wrong magnetic order, or give one to a crystal that really has none."], "caution": "The crystal's structure or ground state is in some doubt; see the notes after the results.", "structure": {"cell": {"a": 8.403, "b": 8.496, "c": 8.55}, "sites": [["Fe", "4a", 0.133, 0.1407, 0.1466], ["P", "4a", 0.0333, 0.6788, 0.6906], ["P", "4a", 0.181, 0.5124, 0.1879], ["P", "4a", 0.2021, 0.1946, 0.5493], ["O", "4a", 0.042, 0.2239, 0.6455], ["O", "4a", 0.0941, 0.1223, 0.9165], ["O", "4a", 0.1, 0.5952, 0.32], ["O", "4a", 0.1001, 0.3731, 0.1184], ["O", "4a", 0.1345, 0.8128, 0.6375], ["O", "4a", 0.1442, 0.5349, 0.7439], ["O", "4a", 0.1549, 0.1619, 0.3852], ["O", "4a", 0.1907, 0.9146, 0.1359], ["O", "4a", 0.2197, 0.6339, 0.0513]], "relaxed_in": "r²SCAN+U (U = 2.5 eV on Fe)", "starting_structure": "a calculated one from the Alexandria database"}, "values": {"band_gap_eV": 4.42, "gap_type": "direct", "valence_top_at": "zone-boundary point k = (0, 0, 0.5)", "conduction_bottom_at": "zone-boundary point k = (0, 0, 0.5)", "least_direct_gap_eV": 4.42, "sizes_of_the_largest_moments_within_atomic_spheres_μB": {"Fe": 4.13}}, "ground_state": {"method": "r²SCAN+U", "program": "dft", "energy_above_hull_meV_per_atom": 8, "band_gap_eV": 3.22, "magnetic_order": "antiferromagnetic"}, "notes_on_the_results": {"notes": ["The conduction bands are as low at the zone-boundary point k = (0.5, 0, 0), to within 0.01 eV.", "The remaining notes are on the crystal's structure and ground state.", "The crystal lies 8 meV per atom above another structure of this formula, a measured one (COD 1520966) in space group Cc."]}, "run_times": {"this_property": ["HSE06 single point with band energies (52 atoms, 3×3×3 k-mesh, bands at 7 k-points, spin-polarised): 1.9 min on 32 vCPUs (AMD EPYC)."]}}